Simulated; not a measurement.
{"formula": "Hf3AuN", "space_group": "Cmcm", "property": "electric field gradients and quadrupole couplings", "method": {"name": "r²SCAN", "program": "dft", "known_error": "These runs use's own PAW data, which differ from the ground state's."}, "notes": ["The gradients are for atoms at rest. Vzz is the tensor's principal value of largest size. A coupling is the size of eQVzz/h, for the isotope's tabulated quadrupole moment Q (Stone, IAEA, INDC(NDS)-0833, 2021). A site's number counts its element's sites in the structure's order.", "Spin–orbit coupling is left out, which can move the gradients at and beside Hf and Au. In our tests it moved some heavy elements' by next to nothing, and Bi's in Bi₂Se₃ by over half."], "caution": "Some of these results are doubtful; see the notes after them.", "structure": {"cell": {"a": 3.327, "b": 11.367, "c": 8.905}, "sites": [["Hf", "4c", 0, 0.0455, 0.25], ["Hf", "8f", 0, 0.3728, 0.0471], ["Au", "4c", 0, 0.7504, 0.25], ["N", "4a", 0, 0, 0]], "relaxed_in": "r²SCAN", "starting_structure": "a calculated one from the Alexandria database"}, "values": {"sites": {"Hf1": {"Vzz_1e21_V_per_m2": 14.8, "asymmetry": 0.38, "isotope": "177Hf", "quadrupole_coupling_size_MHz": 1204, "highest_NQR_line_MHz": 254}, "Hf2": {"Vzz_1e21_V_per_m2": 6.35, "asymmetry": 0.45, "isotope": "177Hf", "quadrupole_coupling_size_MHz": 517, "highest_NQR_line_MHz": 109}, "Au": {"Vzz_1e21_V_per_m2": 35.6, "asymmetry": 0.55, "Vzz_axis": "along a", "isotope": "197Au", "quadrupole_coupling_size_MHz": 470, "highest_NQR_line_MHz": 247}, "N": {"Vzz_1e21_V_per_m2": -0.42, "asymmetry": 0.26, "isotope": "14N", "quadrupole_coupling_size_MHz": 0.208, "highest_NQR_line_MHz": 0.169}}}, "ground_state": {"method": "r²SCAN", "program": "dft", "energy_above_hull_meV_per_atom": 0, "magnetic_order": "none"}, "notes_on_the_results": {"notes": ["By Löwdin's projections in the DFT code, Au's d orbitals hold 9.42 electrons, and dxy + dx²−y² − (dxz + dyz)/2 − dz² is −0.07, with z along the axis of Vzz. These counts move charge from anions to cations, so they compare only between sites with like neighbours, and to about 0.03 electron. A positive imbalance makes Vzz more positive, but uneven p orbitals, which aren't counted, often outweigh it.", "The gradient at Au is less sure than the known error says. Those of linear gold(I) were 11 to 38% too small, and those of square-planar gold(III) up to 1.9 mm/s off, most of all where the measured one is near zero.", "At Hf1, Hf2 and N, a coarser mesh of k-points may change the gradient by up to a quarter, or by 0.04 × 10²¹ V/m² where it is small."]}, "run_times": {"this_property": ["r²SCAN single point with electric field gradients (10 atoms, 2,430 k-points): 92 s on 16 vCPUs (Intel Xeon).", "r²SCAN single point with electric field gradients on a coarser k-mesh as a check (10 atoms, 1,176 k-points): 2.0 min on 4 vCPUs (Intel Xeon).", "r²SCAN single point (10 atoms, 576 k-points): 45 s on 4 vCPUs (AMD EPYC).", "Together these used 36 vCPU-minutes."]}}